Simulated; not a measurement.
{"formula": "FeAl2", "space_group": "Pnma", "property": "relaxed structure and formation energy", "method": {"name": "r²SCAN", "program": "dft", "known_error": "On magnetic metals in our tests, it missed measured formation enthalpies by 0.08 eV per atom and volumes by 2% on average. Its competing phases and elements may have used any of our builds. Put on one zero, their energies agreed within 0.13 meV per atom in nine of ten, but about one magnetic run in fifty ended in another state."}, "notes": ["A learned potential took the relaxation's first steps, and DFT finished it. No distortion of lower symmetry was looked for, except any that an order of spins or orbitals brings, so the crystal may be unstable against one.", "The hull is built from a list of measured and predicted phases of these elements, in the same method. Most of those were relaxed by a learned potential and then loosely by DFT, which in a few left the potential's cell as it was.", "In our tests the cohesive energies of 22 transition metals missed by 0.4 eV per atom on average, and a compound carries its elements' errors in proportion.", "The states at the Fermi level are averaged over about 0.1 eV.", "A label such as Al1 counts that element's sites, in the structure's order.", "The formation energy is relative to ferromagnetic bcc Fe and fcc Al.", "r²SCAN puts the magnetic metals Cr, Fe and Co too low in energy beside many of their compounds, so one that has been made can seem unstable, most of all where that element is among its competing phases. In our tests, the formation energies of CoSb, Co₂P, Zr₂Co, HfCo₂, FeGe, FeSi and Cr₃Si lay about 0.1 to 0.2 eV per atom above measured ones, but those of Pt's alloys with Cr or Fe (CrPt₃, FePt, FePt₃ and Fe₃Pt) lay about as far below.", "A non-collinear magnetic order, of which none was calculated, may be lower.", "r²SCAN can give a metal moments that are too large, or that the real one lacks, and can choose the wrong order."], "caution": "Some of these results are doubtful; see the notes after them.", "values": {"formation_energy_eV_per_atom": -0.195, "energy_above_hull_meV_per_atom": 56, "cohesive_energy_eV_per_atom": 4.14, "band_gap_eV": 0.0, "states_at_fermi_level_per_eV_per_atom": 0.41, "unenhanced_sommerfeld_coefficient_mJ_per_K2_per_mol_of_atoms": 0.97, "density_g_per_cm3": 4.6, "volume_Å3_per_atom": 13.21, "magnetic_order": "antiferromagnetic", "kind_of_order_is_decided_in_this_method": true, "net_moment_μB_per_formula_unit": 0.0, "dimensions_of_bonding": 3, "is_polar": false, "nearest_neighbours_Å": {"Fe–Al": 2.47}, "neighbours": {"Fe": "10 Al at 2.47 to 2.72 Å", "Al1": "5 Fe (2 at 2.47, 1 at 2.58 and 2 at 2.72 Å) and 6 Al at 2.62 to 2.90 Å", "Al2": "5 Fe (2 at 2.53, 1 at 2.60 and 2 at 2.62 Å) and 6 Al at 2.64 to 2.90 Å"}, "shortest_distances_of_other_pairs_Å": {"Fe–Fe": 3.11}, "lowest_mixture_of_other_formulas": [{"formula": "Fe3Al4", "space_group": "C2/m", "share_of_atoms": 0.507, "formation_energy_eV_per_atom": -0.251, "structure_is_by_analogy": true}, {"formula": "Fe4Al13", "space_group": "C2/m", "share_of_atoms": 0.493, "formation_energy_eV_per_atom": -0.221, "structure_is_from": "the Materials Project"}], "energy_above_that_mixture_meV_per_atom": 41}, "measured": ["Measured on FeAl2 (P-1): formation enthalpy -81.59 kJ/mol, or -0.28187 eV/atom (298 K).", "Measured on FeAl2 (P-1): formation enthalpy -18.9 kcal/mol (298 K)."], "structure": {"cell": {"a": 4.967, "b": 4.071, "c": 7.838}, "sites": [["Fe", "4c", 0.1651, 0.25, 0.1302], ["Al", "4c", 0.0981, 0.25, 0.8042], ["Al", "4c", 0.1583, 0.25, 0.4529]], "relaxed_in": "r²SCAN", "before_relaxation": {"source": "a calculated one from the Alexandria database", "space_group": "Pnma", "cell": {"a": 4.964, "b": 4.021, "c": 7.787}, "sites": [["Fe", "4c", 0.162, 0.25, 0.128], ["Al", "4c", 0.0972, 0.25, 0.8008], ["Al", "4c", 0.1562, 0.25, 0.4501]]}}, "notes_on_the_results": {"notes": ["The crystal lies 56 meV per atom above another structure of this formula, one built by analogy with a form of RuAl₂, in space group I4/mmm. That structure has a formation energy of −0.251 eV per atom and 12.4 Å³ per atom, and is listed with 3 atoms in its primitive cell. On its own mesh of k-points, that structure's gap is 0.5 eV in r²SCAN (a full calculation, which looks between those k-points, may find it up to 1 eV narrower, or closed).", "In its magnetic order, a distortion strains the crystal by up to 0.3% and shifts atoms by up to 0.03 Å, which is averaged out in the structure that is given."]}, "run_times": {"relaxation_and_ground_state": ["The learned potential PET-OMat, first guess at the structure, which DFT may not use (12 atoms): 10 s on 4 vCPUs (AMD EPYC).", "r²SCAN single point, 2 runs (12 atoms): 9 s (288 k-points, light settings) and 14 s (72 k-points, spin-polarised) on 4 vCPUs (AMD EPYC).", "r²SCAN single point, 23 runs (spin-polarised): from 6 s (12 atoms, 252 k-points, light settings) to 34 s (24 atoms, 300 k-points) on 16 vCPUs (AMD EPYC), summing to 4.6 min.", "r²SCAN relaxation, 4 runs (spin-polarised): from 26 s (12 atoms, 252 k-points, 13 steps) to 48 s (24 atoms, 128 k-points, 10 steps) on 16 vCPUs (AMD EPYC), summing to 2.2 min.", "r²SCAN single point with band energies (24 atoms, 300 k-points, bands at 217 k-points, spin-polarised): 41 s on 16 vCPUs (AMD EPYC).", "Together these used 2.0 vCPU-hours."]}}